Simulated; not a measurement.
{"formula": "Au8In3Ge2", "space_group": "C2/m", "property": "Bader charges", "method": {"name": "r²SCAN, with Bader's analysis of the density", "program": "our DFT code", "known_error": "In our tests on over 100 crystals, our DFT code's and VASP's mean charges of an element differed by 0.01 e in the median, and by about 0.3 e at most, in perchlorates, where our DFT code's match a calculation with all the electrons."}, "notes": ["Sites are numbered by element in the order of the structure's list, and are given only where an element's atoms differ by 0.05 e or more.", "A Bader charge is not an oxidation state: in a salt it's usually smaller, and in an alloy it also counts how the atoms share the space.", "Our own script averages the atoms' charges, and gives any maximum of the density on a bond between two like atoms of a non-metal or metalloid to those atoms.", "Electrons between the atoms, as in an electride, count as an atom's unless the density has a maximum there.", "The values leave out spin–orbit coupling."], "caution": "The crystal's structure or ground state is in some doubt; see the notes after the results.", "values": {"mean_charges_e": {"Au": -0.44, "In": 0.83, "Ge": 0.53}, "charges_of_unlike_sites_e": {"Au1": -0.37, "Au2": -0.52, "Au3": -0.44, "In1": 0.77, "In2": 0.85}, "mean_basin_volumes_Å3": {"Au": 22.5, "In": 18.4, "Ge": 16.0}}, "structure": {"cell": {"a": 9.871, "b": 9.211, "c": 5.978, "beta": 100.49}, "sites": [["Au", "4i", 0.137, 0, 0.6077], ["Au", "4i", 0.417, 0, 0.749], ["Au", "8j", 0.2007, 0.2259, 0.2165], ["In", "2a", 0, 0, 0], ["In", "4h", 0, 0.2675, 0.5], ["Ge", "4i", 0.3206, 0, 0.1271]], "relaxed_in": "r²SCAN", "starting_structure": "a calculated one from the Alexandria database"}, "ground_state": {"method": "r²SCAN", "program": "our DFT code", "energy_above_hull_meV_per_atom": 86, "magnetic_order": "none"}, "notes_on_the_results": {"notes": ["The remaining notes are on the crystal's structure and ground state.", "Started from a learned potential's guess instead, DFT relaxes the crystal into another form, with space group C2/m and 20.41 Å³ per atom, which is 8 meV per atom lower, and which the energy above the hull doesn't count."]}, "run_times": {"this_property": ["Our DFT code, r²SCAN single point with Bader charges (13 atoms, 336 k-points): 53 s on 16 vCPUs (Intel Xeon)."]}}